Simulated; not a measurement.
{"material": "amorphous Nb₂Zr₂O₉ on monolayer WSe₂", "family": "amorphous insulators on monolayer channels", "design": {"channel": "WSe2", "host": "Zr", "guest": "Nb", "share": 0.5, "nitrogen": 0}, "what": "one periodic stack of amorphous Nb₂Zr₂O₉ and monolayer WSe₂, with two interfaces", "formula": "Nb18W12Zr18H8O85Se24", "method": "A stack is periodic, with one perfect trigonal prismatic sheet of 12 formula units between the two faces of a film of the insulator. The film was melted and quenched alone by the learned potential PET-MAD, with every mass set to 25 u, and four hydrogens on each face, which extra anions balance (two H₂O in an oxide). Restraints kept it within 21 Å, the anions apart, and each hydrogen on an anion near its face. That potential, with D3's dispersion, laid the sheet on the film and set the stack's height. Then r²SCAN+rVV10 relaxed its atoms for up to about eight steps at Γ, and r²SCAN at one other k-point lined up the sheet and the film's middle by the potentials at their atoms. The insulator's edges are medians over 6 cells of the glass alone, which PET-MAD quenched and r²SCAN relaxed. They are from PBE0 with 1/ε∞ of exact exchange, in one snapshot of PET-MAD's zero-point and 300 K vibrations. The sheet is cut from the 2H crystal, as r²SCAN+rVV10 relaxes that. Its edges are the free sheet's in HSE06, each moved as spin–orbit coupling moves r²SCAN's. The code is our DFT code, but for the crystal, the spin–orbit shifts and the glass's ε∞, which are VASP's.", "check_against_measurements": {"summary": "This method failed its check, against 20 barriers for holes by photoemission on MoS₂ and WS₂ of one or more layers. A change of insulator was 1.31 eV off (root mean square), where 0.5 was allowed and predicting no change gives 1.28. The values were 1.0 eV off, and the worst, one each of TiO₂ and ZnO, 2.5 eV. Three changes of channel on silica were 0.95 eV off, against 0.57. Six conduction edges by internal photoemission were from 0.4 eV too low to 1.4 eV too high. These figures are from before hydrogen was tethered to the anions in the melt. The channel's gap, which the barrier for electrons subtracts, is unchecked, as are the density, the permittivity and the bonds.", "properties": {}}, "caveats": ["The barriers rest on the dipoles of the film's faces, which the potential and the assumed amount of hydrogen set, and the standard errors leave that out. The potential feels no long-range field, and nothing keeps a film unpolarised. So a stack's barriers are for the film's middle, between faces whose own can differ by 2 eV. An insulator that is grown on a sheet may meet it quite differently, and its screening of the sheet's gap isn't included.", "A stack has a gap if r²SCAN gives it over 0.3 eV at its one k-point. The others are averaged in, and the mean is unsound if they are the majority.", "By our own rule, a cell is partly crystallised if its cations' strongest Bragg peak is over half a perfect crystal's. Glassy ones have 0.15 to 0.4 of it, and some lie between.", "The hybrid's gaps of these glasses can miss those of real films by about 2 eV either way. Silica's is 9.9 eV against a measured 8.9 (Afanas'ev and Stesmans, 2000).", "The quick quench leaves defects in some films, such as molecules of water, or silicon with under four anions."], "this_stack": {"electron_barrier_ev": -0.003, "hole_barrier_ev": 3.583, "r2scan_gap_at_one_k_point_ev": 1.281}, "mean_of_all_stacks": {"electron_barrier_ev": 0.132, "hole_barrier_ev": 3.449, "percent_with_a_gap": 100.0}, "partly_crystallised": false, "strongest_bragg_peak_of_the_cations": 0.312, "closest_pair_across_without_hydrogen": {"atoms": "Se–O", "angstrom": 2.95}, "hydrogens_on_no_anion": 0, "oxygens_with_two_or_more_hydrogens": 0, "quench_ps": 13.8, "structure_from_learned_potential": {"lattice_angstrom": [[11.424, 0.0, 0.0], [-5.712, 9.894, 0.0], [0.0, 0.0, 24.361]], "sites_fractional": [["W", 0.1682, 0.6535, 0.0817], ["Se", 0.8352, 0.3187, 0.0143], ["Se", 0.8342, 0.3196, 0.1495], ["W", 0.3353, 0.987, 0.0819], ["Se", 0.0011, 0.6523, 0.0133], ["Se", 0.0009, 0.6526, 0.1496], ["W", 0.1695, 0.1537, 0.0824], ["Se", 0.8341, 0.8184, 0.0137], ["Se", 0.8346, 0.819, 0.1499], ["W", 0.3346, 0.4867, 0.0823], ["Se", 0.0022, 0.1536, 0.0147], ["Se", 0.001, 0.1527, 0.1502], ["W", 0.501, 0.8195, 0.0816], ["Se", 0.1683, 0.4865, 0.0136], ["Se", 0.1676, 0.4869, 0.1502], ["W", 0.5007, 0.32, 0.0819], ["Se", 0.1687, 0.9868, 0.0138], ["Se", 0.1681, 0.986, 0.1502], ["W", 0.6669, 0.6522, 0.0819], ["Se", 0.3345, 0.3202, 0.0137], ["Se", 0.3349, 0.3205, 0.1507], ["W", 0.8342, 0.9852, 0.0818], ["Se", 0.5007, 0.6524, 0.0134], ["Se", 0.5014, 0.6541, 0.1504], ["W", 0.6675, 0.1529, 0.0816], ["Se", 0.3349, 0.8201, 0.0134], ["Se", 0.3351, 0.8202, 0.15], ["W", 0.8344, 0.4862, 0.0815], ["Se", 0.5013, 0.1536, 0.0134], ["Se", 0.5015, 0.1539, 0.1503], ["W", 0.0017, 0.8193, 0.0816], ["Se", 0.6677, 0.486, 0.0133], ["Se", 0.6676, 0.4863, 0.1497], ["W", 0.002, 0.3204, 0.0822], ["Se", 0.6681, 0.986, 0.0133], ["Se", 0.6683, 0.9872, 0.1491], ["O", 0.6419, 0.3568, 0.3143], ["Nb", 0.4684, 0.1732, 0.7806], ["O", 0.9821, 0.5001, 0.3552], ["O", 0.3056, 0.5534, 0.4769], ["O", 0.5359, 0.8517, 0.7559], ["O", 0.3444, 0.3428, 0.4882], ["O", 0.7907, 0.7213, 0.6321], ["O", 0.8232, 0.4296, 0.9083], ["O", 0.847, 0.483, 0.2466], ["O", 0.1859, 0.6885, 0.8448], ["Zr", 0.9002, 0.1673, 0.5503], ["O", 0.5462, 0.7174, 0.5559], ["Nb", 0.821, 0.375, 0.8429], ["O", 0.4291, 0.8584, 0.6478], ["Nb", 0.7633, 0.3937, 0.51], ["O", 0.2006, 0.8878, 0.6645], ["O", 0.0798, 0.303, 0.5318], ["O", 0.7164, 0.2344, 0.3806], ["O", 0.5701, 0.2945, 0.5403], ["Nb", 0.0709, 0.5783, 0.7849], ["O", 0.7766, 0.4291, 0.5955], ["O", 0.2146, 0.3322, 0.3037], ["O", 0.9243, 0.7415, 0.7158], ["Zr", 0.3633, 0.1772, 0.5216], ["Zr", 0.2573, 0.0983, 0.6742], ["O", 0.8031, 0.2583, 0.5117], ["O", 0.2601, 0.7365, 0.5719], ["O", 0.5551, 0.6705, 0.6759], ["Nb", 0.389, 0.3985, 0.3261], ["O", 0.0456, 0.8344, 0.4684], ["Zr", 0.2746, 0.3045, 0.7763], ["O", 0.0126, 0.4116, 0.8165], ["O", 0.5412, 0.9246, 0.8639], ["O", 0.4208, 0.6597, 0.8246], ["O", 0.2197, 0.6553, 0.3731], ["O", 0.791, 0.8188, 0.473], ["O", 0.6612, 0.7114, 0.3497], ["O", 0.2498, 0.728, 0.7441], ["O", 0.9339, 0.5573, 0.5058], ["O", 0.2507, 0.4094, 0.8398], ["O", 0.9062, 0.5575, 0.8036], ["O", 0.4711, 0.1521, 0.7004], ["Nb", 0.4577, 0.5425, 0.5109], ["O", 0.2654, 0.2944, 0.6861], ["O", 0.5944, 0.8956, 0.2766], ["O", 0.4897, 0.5202, 0.2736], ["O", 0.402, 0.1493, 0.4399], ["Zr", 0.8259, 0.3535, 0.3073], ["O", 0.4365, 0.312, 0.8081], ["Zr", 0.4433, 0.9136, 0.5595], ["O", 0.3861, 0.5021, 0.7438], ["O", 0.8882, 0.9715, 0.5725], ["Nb", 0.9823, 0.9393, 0.5058], ["O", 0.1046, 0.3495, 0.403], ["O", 0.4718, 0.0743, 0.3559], ["O", 0.9982, 0.0151, 0.8995], ["O", 0.3031, 0.6196, 0.2734], ["Nb", 0.0104, 0.82, 0.649], ["Nb", 0.6608, 0.8835, 0.471], ["O", 0.1532, 0.1095, 0.407], ["O", 0.2698, 0.1197, 0.7554], ["O", 0.7173, 0.9721, 0.6583], ["Nb", 0.5715, 0.2741, 0.3795], ["O", 0.6164, 0.5486, 0.4954], ["O", 0.3279, 0.9833, 0.5349], ["Nb", 0.6815, 0.0281, 0.8194], ["Nb", 0.8918, 0.4153, 0.6525], ["O", 0.0711, 0.1632, 0.7918], ["Zr", 0.689, 0.6208, 0.4134], ["O", 0.6433, 0.2966, 0.8156], ["Zr", 0.5063, 0.7024, 0.3099], ["O", 0.9463, 0.3124, 0.6163], ["Zr", 0.3624, 0.8163, 0.8136], ["O", 0.8674, 0.6523, 0.3938], ["O", 0.1694, 0.8778, 0.3629], ["O", 0.0405, 0.5169, 0.7061], ["O", 0.5539, 0.4429, 0.6665], ["O", 0.1972, 0.7241, 0.4625], ["O", 0.6781, 0.9763, 0.5405], ["O", 0.3819, 0.0061, 0.8146], ["O", 0.3655, 0.2114, 0.3315], ["O", 0.7838, 0.488, 0.7011], ["Nb", 0.7197, 0.6012, 0.6955], ["O", 0.1558, 0.0943, 0.5176], ["Nb", 0.2721, 0.0623, 0.3813], ["O", 0.5393, 0.6955, 0.4465], ["Zr", 0.1402, 0.2592, 0.4627], ["Zr", 0.7032, 0.8364, 0.6046], ["O", 0.4033, 0.4581, 0.5833], ["O", 0.0063, 0.3643, 0.2747], ["O", 0.9414, 0.0835, 0.4791], ["O", 0.4658, 0.859, 0.4786], ["Nb", 0.3526, 0.7026, 0.4289], ["O", 0.6224, 0.0975, 0.7631], ["Zr", 0.1515, 0.4666, 0.3367], ["O", 0.5594, 0.0938, 0.6052], ["Zr", 0.6222, 0.0347, 0.3457], ["Nb", 0.9716, 0.9997, 0.8237], ["O", 0.0143, 0.8389, 0.5681], ["Zr", 0.0567, 0.6906, 0.3978], ["Zr", 0.0978, 0.7303, 0.5316], ["O", 0.3723, 0.1942, 0.6084], ["O", 0.0543, 0.9978, 0.6624], ["O", 0.7955, 0.1853, 0.856], ["O", 0.6784, 0.6585, 0.7664], ["Zr", 0.2239, 0.702, 0.6567], ["Zr", 0.5882, 0.0279, 0.6805], ["O", 0.79, 0.9434, 0.8073], ["O", 0.7413, 0.1548, 0.2863], ["O", 0.4764, 0.817, 0.3681], ["O", 0.0106, 0.8714, 0.8006], ["Nb", 0.3804, 0.4744, 0.6567], ["O", 0.6926, 0.3951, 0.4419], ["O", 0.3673, 0.5417, 0.3641], ["O", 0.7318, 0.2547, 0.6743], ["O", 0.5249, 0.4308, 0.3878], ["O", 0.2767, 0.5552, 0.6527], ["O", 0.0309, 0.6478, 0.6218], ["O", 0.7114, 0.9983, 0.4138], ["Nb", 0.5283, 0.681, 0.756], ["Zr", 0.5818, 0.2829, 0.6262], ["H", 0.0079, 0.2877, 0.2594], ["H", 0.7798, 0.51, 0.2472], ["H", 0.2772, 0.6816, 0.2587], ["H", 0.6527, 0.9515, 0.2475], ["H", 0.9739, 0.8098, 0.7659], ["H", 0.1615, 0.3964, 0.8465], ["H", 0.3509, 0.5615, 0.8355], ["H", 0.0098, 0.0776, 0.9289]]}, "structure_after_r2scan": {"lattice_angstrom": [[11.424, 0.0, 0.0], [-5.712, 9.894, 0.0], [0.0, 0.0, 24.361]], "sites_fractional": [["W", 0.1792, 0.65, 0.0798], ["Se", 0.8468, 0.3163, 0.0119], ["Se", 0.8455, 0.317, 0.1488], ["W", 0.3466, 0.9836, 0.0801], ["Se", 0.0123, 0.6495, 0.0111], ["Se", 0.0128, 0.6494, 0.1485], ["W", 0.1809, 0.1501, 0.0808], ["Se", 0.8456, 0.8154, 0.0116], ["Se", 0.8461, 0.8157, 0.1489], ["W", 0.3458, 0.4831, 0.0805], ["Se", 0.0136, 0.1512, 0.0134], ["Se", 0.0128, 0.1498, 0.149], ["W", 0.5124, 0.8163, 0.0797], ["Se", 0.1794, 0.4832, 0.0116], ["Se", 0.1794, 0.4838, 0.149], ["W", 0.5122, 0.3164, 0.0801], ["Se", 0.18, 0.9834, 0.0117], ["Se", 0.1798, 0.9826, 0.149], ["W", 0.6787, 0.6499, 0.0802], ["Se", 0.3459, 0.3167, 0.0117], ["Se", 0.3467, 0.3169, 0.1493], ["W", 0.8459, 0.9819, 0.0802], ["Se", 0.512, 0.6493, 0.0114], ["Se", 0.5126, 0.6509, 0.1489], ["W", 0.6799, 0.1505, 0.08], ["Se", 0.3459, 0.8168, 0.0112], ["Se", 0.346, 0.8167, 0.1485], ["W", 0.846, 0.4831, 0.08], ["Se", 0.5132, 0.1504, 0.0113], ["Se", 0.5133, 0.1503, 0.1489], ["W", 0.013, 0.8162, 0.0801], ["Se", 0.6789, 0.4833, 0.0116], ["Se", 0.6787, 0.4831, 0.1482], ["W", 0.0127, 0.3177, 0.0807], ["Se", 0.68, 0.9834, 0.0113], ["Se", 0.6798, 0.9836, 0.1477], ["O", 0.6372, 0.3596, 0.3145], ["Nb", 0.4608, 0.1715, 0.7815], ["O", 0.9807, 0.501, 0.355], ["O", 0.3053, 0.5523, 0.4767], ["O", 0.5325, 0.8507, 0.7567], ["O", 0.3436, 0.3442, 0.4897], ["O", 0.7868, 0.7214, 0.6319], ["O", 0.8139, 0.4279, 0.9076], ["O", 0.8455, 0.4909, 0.2493], ["O", 0.1798, 0.6846, 0.8456], ["Zr", 0.8988, 0.1706, 0.5496], ["O", 0.5446, 0.7192, 0.5563], ["Nb", 0.8132, 0.3755, 0.8422], ["O", 0.4257, 0.8579, 0.6483], ["Nb", 0.759, 0.3955, 0.5109], ["O", 0.1988, 0.8896, 0.6645], ["O", 0.0778, 0.3099, 0.5315], ["O", 0.7135, 0.2365, 0.3804], ["O", 0.5669, 0.2974, 0.5417], ["Nb", 0.065, 0.5781, 0.7855], ["O", 0.7738, 0.4263, 0.5975], ["O", 0.2149, 0.3367, 0.3039], ["O", 0.9191, 0.7423, 0.7152], ["Zr", 0.36, 0.1773, 0.5219], ["Zr", 0.2527, 0.0969, 0.6744], ["O", 0.7993, 0.2599, 0.5123], ["O", 0.2574, 0.7373, 0.5723], ["O", 0.5537, 0.6716, 0.6777], ["Nb", 0.3887, 0.4041, 0.3271], ["O", 0.0445, 0.8372, 0.4688], ["Zr", 0.2674, 0.3027, 0.7771], ["O", 0.0044, 0.4103, 0.8156], ["O", 0.5348, 0.9232, 0.865], ["O", 0.4156, 0.6586, 0.8251], ["O", 0.2182, 0.6581, 0.3724], ["O", 0.7906, 0.8236, 0.4718], ["O", 0.6614, 0.7182, 0.3502], ["O", 0.2457, 0.7284, 0.7451], ["O", 0.9279, 0.5595, 0.5077], ["O", 0.245, 0.4117, 0.8392], ["O", 0.9018, 0.5604, 0.8037], ["O", 0.4666, 0.1523, 0.7013], ["Nb", 0.4566, 0.5439, 0.5114], ["O", 0.2602, 0.2936, 0.6866], ["O", 0.5912, 0.8981, 0.2763], ["O", 0.4907, 0.5254, 0.2749], ["O", 0.402, 0.1531, 0.4406], ["Zr", 0.8228, 0.3561, 0.3064], ["O", 0.4274, 0.3094, 0.8095], ["Zr", 0.4403, 0.9132, 0.5601], ["O", 0.3844, 0.5011, 0.7448], ["O", 0.8841, 0.9734, 0.5721], ["Nb", 0.9798, 0.9412, 0.5057], ["O", 0.1072, 0.3553, 0.4031], ["O", 0.4669, 0.0755, 0.3561], ["O", 0.0016, 0.0128, 0.9008], ["O", 0.3017, 0.6203, 0.2748], ["Nb", 0.0063, 0.8184, 0.6482], ["Nb", 0.6562, 0.8853, 0.4713], ["O", 0.1565, 0.1146, 0.409], ["O", 0.2632, 0.1175, 0.7556], ["O", 0.7144, 0.974, 0.6591], ["Nb", 0.5693, 0.2777, 0.3796], ["O", 0.6159, 0.5508, 0.4957], ["O", 0.3245, 0.9824, 0.5345], ["Nb", 0.6762, 0.0265, 0.8211], ["Nb", 0.8861, 0.4101, 0.6543], ["O", 0.0652, 0.1595, 0.7943], ["Zr", 0.6894, 0.6277, 0.4132], ["O", 0.6368, 0.2981, 0.8127], ["Zr", 0.5066, 0.7061, 0.3084], ["O", 0.9413, 0.3081, 0.6179], ["Zr", 0.3565, 0.8143, 0.8157], ["O", 0.8653, 0.652, 0.3942], ["O", 0.1671, 0.8809, 0.3633], ["O", 0.0364, 0.517, 0.706], ["O", 0.5504, 0.4434, 0.6671], ["O", 0.1912, 0.7201, 0.4624], ["O", 0.6722, 0.9767, 0.5411], ["O", 0.377, 0.0059, 0.8161], ["O", 0.3657, 0.2174, 0.333], ["O", 0.779, 0.4872, 0.7017], ["Nb", 0.7167, 0.6022, 0.6962], ["O", 0.1528, 0.0963, 0.519], ["Nb", 0.2723, 0.0648, 0.3812], ["O", 0.5383, 0.6962, 0.4471], ["Zr", 0.1403, 0.2646, 0.4628], ["Zr", 0.7009, 0.8384, 0.6055], ["O", 0.4026, 0.4615, 0.5845], ["O", 0.0013, 0.3619, 0.2753], ["O", 0.9419, 0.0882, 0.4789], ["O", 0.4605, 0.856, 0.4788], ["Nb", 0.3502, 0.7008, 0.4275], ["O", 0.6155, 0.0942, 0.7643], ["Zr", 0.1493, 0.4684, 0.3352], ["O", 0.5543, 0.0934, 0.6065], ["Zr", 0.6184, 0.0375, 0.3449], ["Nb", 0.9672, 0.9957, 0.8262], ["O", 0.0078, 0.8384, 0.5676], ["Zr", 0.0553, 0.6913, 0.3966], ["Zr", 0.0956, 0.7314, 0.5315], ["O", 0.369, 0.1949, 0.6087], ["O", 0.0515, 0.9974, 0.6611], ["O", 0.7876, 0.1863, 0.8559], ["O", 0.6742, 0.6552, 0.7672], ["Zr", 0.2216, 0.7034, 0.6576], ["Zr", 0.5836, 0.0267, 0.6821], ["O", 0.7855, 0.9415, 0.8104], ["O", 0.7335, 0.1574, 0.2854], ["O", 0.4755, 0.8183, 0.369], ["O", 0.0096, 0.87, 0.8014], ["Nb", 0.3775, 0.4735, 0.6579], ["O", 0.69, 0.3938, 0.4427], ["O", 0.3672, 0.5477, 0.3651], ["O", 0.7274, 0.2522, 0.6771], ["O", 0.525, 0.4362, 0.3889], ["O", 0.2777, 0.5588, 0.6543], ["O", 0.0301, 0.6532, 0.6224], ["O", 0.7057, 0.0018, 0.4152], ["Nb", 0.5254, 0.6805, 0.7577], ["Zr", 0.5772, 0.2821, 0.6272], ["H", 0.0024, 0.2875, 0.2571], ["H", 0.7806, 0.5211, 0.2501], ["H", 0.275, 0.6719, 0.2521], ["H", 0.6456, 0.9527, 0.2458], ["H", 0.9701, 0.8107, 0.767], ["H", 0.156, 0.3952, 0.849], ["H", 0.3443, 0.5594, 0.8357], ["H", 0.0159, 0.0768, 0.9304]]}, "definitions": "The barrier for holes is the channel's valence edge less the insulator's, and that for electrons is the insulator's conduction edge less the channel's. By our own rule, the glass's valence edge passes over one filled level for every 20 anions, which in oxides usually puts it 0.2 to 0.7 eV under the highest, and with nitrogen can put it further. Its conduction edge passes over up to as many empty levels that are spread over fewer than ten atoms.", "run_times": ["r²SCAN and HSE06 on the channel in our DFT code, 2 runs (3 to 12 atoms): 24 to 45 s each on 16 vCPUs (AMD EPYC, Intel Xeon).", "melt, quench and vibrations of the glass with PET-MAD, 6 runs (104 atoms): 1,375 to 3,407 s each on 4 vCPUs (AMD EPYC).", "r²SCAN relaxation of the glass in our DFT code, 6 runs (104 atoms): 131 to 710 s each on 16 vCPUs (AMD EPYC, Intel Xeon).", "levels of the glass in our DFT code, once with HSE06 and twice with dielectric-dependent PBE0, 6 runs (104 atoms): 234 to 483 s each on 16 vCPUs (AMD EPYC, Intel Xeon).", "melt and quench of the film with PET-MAD, 16 runs (129 atoms): 1,500 to 3,827 s each on 4 vCPUs (AMD EPYC, Intel Xeon).", "relaxation of the sheet on the film with PET-MAD and D3, 16 runs (165 atoms): 243 to 749 s each on 4 vCPUs (AMD EPYC, Intel Xeon).", "r²SCAN+rVV10 relaxation of the stack in our DFT code, 16 runs (165 atoms): 70 to 288 s each on 16 vCPUs (AMD EPYC, Intel Xeon)."]}